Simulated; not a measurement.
{"formula": "Y2Pt2Ga3", "space_group": "C2/m", "property": "plasma frequency and Fermi velocity", "method": {"name": "r²SCAN", "program": "The DFT code and BoltzTraP2 26.3.1", "known_error": "In our tests on 28 metals, its plasma frequencies missed the measured ones by 13% in the median and were mostly too high, most of all in the magnets Fe and FeSn, at 1.7 and 2.6 times the measured."}, "notes": ["BoltzTraP2 interpolated the bands from 1102 irreducible k-points. The sums over the Fermi surface are at 300 K, without spin–orbit coupling. The plasma frequency is Drude's, unscreened. All electrons are taken to have one mean free path λ, which isn't calculated. Correlations that make electrons heavier are left out."], "structure": {"cell": {"a": 10.122, "b": 4.293, "c": 6.67, "beta": 113.69}, "sites": [["Y", "4i", 0.3495, 0, 0.2252], ["Pt", "4i", 0.3586, 0, 0.7803], ["Ga", "2a", 0, 0, 0], ["Ga", "4i", 0.1156, 0, 0.4395]], "relaxed_in": "r²SCAN", "starting_structure": "a calculated one from the Alexandria database"}, "values": {"plasma_frequency_eV": 3.94, "rms_fermi_velocity_1e5_m_per_s": 4.49, "resistivity_times_mean_free_path_1e-16_ohm_m2": 16.8, "lowest_plasma_frequency_eV": 2.88, "highest_plasma_frequency_eV": 4.76, "resistivity_times_mean_free_path_along_best_axis_1e-16_ohm_m2": 13.2, "resistivity_times_mean_free_path_along_worst_axis_1e-16_ohm_m2": 25.4}, "ground_state": {"method": "r²SCAN", "program": "dft", "energy_above_hull_meV_per_atom": 93, "magnetic_order": "none"}, "notes_on_the_results": {"notes": ["The plasma frequency is 4.76 eV along b, 3.94 at 16° from a and 2.88 at 16° from the normal to the ab plane, with a root mean square of 3.94. On their own k-mesh, these sums have 0.56 states per eV and atom at the Fermi level.", "The resistivity times λ is 13.2 × 10⁻¹⁶ Ω m² along b, 15.7 at 10° from a and 25.4 at 10° from the normal to the ab plane, with a harmonic mean of 16.8."]}, "run_times": {"this_property": ["r²SCAN single point with band energies, 5 runs (7 atoms, 324 k-points): from 7 s (bands at 144 k-points) to 14 s (bands at 1,102 k-points) on 16 vCPUs (AMD EPYC), summing to 49 s.", "BoltzTraP2, band interpolation and Boltzmann transport, 3 runs (7 atoms, 4 bands): from 6 s (144 irreducible k-points) to 10 s (1,102 irreducible k-points) on 4 vCPUs (AMD EPYC), summing to 22 s.", "Together these used 15 vCPU-minutes."]}}